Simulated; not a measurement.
{"formula": "Ag7Nb(SO4)6", "space_group": "R-3", "property": "electric field gradients and quadrupole couplings", "method": {"name": "r²SCAN", "program": "dft", "known_error": "In our tests on 74 crystals, 83 quadrupole couplings of various elements lay typically 10% from the measured ones, and within 25% four times in five, though small ones can be far off."}, "notes": ["The gradients are for atoms at rest. Vzz is the tensor's principal value of largest size. A coupling is the size of eQVzz/h, for the isotope's tabulated quadrupole moment Q (Stone, IAEA, INDC(NDS)-0833, 2021). A site's number counts its element's sites in the structure's order.", "The remaining notes are on the crystal's structure and ground state.", "r²SCAN puts Cu's and Ag's filled d levels too high, so such a compound's gap is typically 0.8 to 1.5 eV too narrow, and can close."], "values": {"sites": {"Ag1": {"Vzz_1e21_V_per_m2": 5.42, "asymmetry": 0.0}, "Ag2": {"Vzz_1e21_V_per_m2": 4.77, "asymmetry": 0.79}, "Nb": {"Vzz_1e21_V_per_m2": -1.82, "asymmetry": 0.0, "Vzz_axis": "along c", "isotope": "93Nb", "quadrupole_coupling_size_MHz": 14.1, "highest_NQR_line_MHz": 2.35}, "S": {"Vzz_1e21_V_per_m2": 5.38, "asymmetry": 0.17, "isotope": "33S", "quadrupole_coupling_size_MHz": 9.03, "highest_NQR_line_MHz": 4.54}, "O1": {"Vzz_1e21_V_per_m2": 13.3, "asymmetry": 0.3, "isotope": "17O", "quadrupole_coupling_size_MHz": 8.2, "highest_NQR_line_MHz": 2.42}, "O2": {"Vzz_1e21_V_per_m2": 13.1, "asymmetry": 0.07, "isotope": "17O", "quadrupole_coupling_size_MHz": 8.12, "highest_NQR_line_MHz": 2.43}, "O3": {"Vzz_1e21_V_per_m2": 13.7, "asymmetry": 0.03, "isotope": "17O", "quadrupole_coupling_size_MHz": 8.45, "highest_NQR_line_MHz": 2.53}, "O4": {"Vzz_1e21_V_per_m2": 13.3, "asymmetry": 0.12, "isotope": "17O", "quadrupole_coupling_size_MHz": 8.23, "highest_NQR_line_MHz": 2.46}}}, "structure": {"cell": {"a": 14.078, "c": 9.073}, "sites": [["Ag", "3a", 0, 0, 0], ["Ag", "18f", 0.0558, 0.4509, 0.7882], ["Nb", "3b", 0, 0, 0.5], ["S", "18f", 0.0259, 0.1976, 0.7304], ["O", "18f", 0.014, 0.7296, 0.318], ["O", "18f", 0.0165, 0.8496, 0.1226], ["O", "18f", 0.0274, 0.9013, 0.377], ["O", "18f", 0.0878, 0.5655, 0.3866]], "relaxed_in": "r²SCAN", "starting_structure": "a guess, made by putting other elements into another crystal's structure, and relaxing or resizing it with learned potentials"}, "ground_state": {"method": "r²SCAN", "program": "dft", "energy_above_hull_meV_per_atom": 0, "magnetic_order": "none"}, "notes_on_the_results": {"notes": ["By Löwdin's projections, Nb's d orbitals hold 2.93 electrons, and dxy + dx²−y² − (dxz + dyz)/2 − dz² is −0.06, with z along the axis of Vzz. These counts move charge from anions to cations, so they compare only between sites with like neighbours, and to about 0.03 electron. A positive imbalance makes Vzz more positive, but uneven p orbitals, which aren't counted, often outweigh it."]}, "run_times": {"this_property": ["r²SCAN single point with electric field gradients (38 atoms, 100 k-points): 16 s on 16 vCPUs (AMD EPYC).", "r²SCAN single point (38 atoms, 100 k-points): 17 s on 16 vCPUs (AMD EPYC).", "Together these used 8.8 vCPU-minutes."]}}